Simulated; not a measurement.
{"formula": "YFe4Sb12", "space_group": "Im-3", "property": "orbital make-up of the electronic states", "method": {"name": "r²SCAN, with Löwdin's projections of the states", "program": "our DFT code", "known_error": "In our tests on 61 crystals, our DFT code and VASP agreed within 0.05 eV on a centre and 1 point on a share nine times in ten, but another choice of orbitals often changes a share by 10 to 60% of itself, and typically moves a centre by 0.1 eV, or by 0.3 for an early metal's d and 0.7 for a metal's p."}, "notes": ["Our DFT code projects the states on free atoms' orbitals, made orthogonal by Löwdin's method, and our own script averages over energy, so counts and shares are approximate.", "A shell's centre is the mean energy of the middle 80% of its filled states, over all its element's atoms, and its marks are the means around their 10% and 90% points. Its count includes its share of the bonds, so a formally empty shell has one too.", "Energies are from the Fermi level, and states are counted down to −12 eV, or −17 for Y 4d, Sb 5s and Sb 5p. A shell may have gaps between its marks, so its centre is a mean and needn't be a level. Weight in a distant band can pull a mark far out, and the centre too.", "Densities of states are of both spins, and are converged to about 5%, except beside narrow peaks and in dips. Those at the Fermi level are averaged over about 0.1 eV, so beside a steep edge they take in its tail.", "The rest of the states lies in shells that aren't named, such as most elements' outer s, or in no orbital, as between the atoms. Most metals' empty p shells aren't projected on, so their neighbours' counts and shares take in part of that weight.", "The d shell of Y is wide enough to take in part of the neighbours' states, so its weight in the filled states and at the Fermi level can be too high.", "These states are calculated without spin–orbit coupling, which would split Sb 5p.", "The remaining notes are on the crystal's structure and ground state.", "r²SCAN puts the magnetic metals Cr, Fe and Co too low in energy beside many of their compounds, so one that has been made can seem unstable, most of all where that element is among its competing phases.", "r²SCAN can give a metal moments that are too large, or that the real one lacks, and can choose the wrong order."], "structure": {"cell": {"a": 9.166}, "sites": [["Y", "2a", 0, 0, 0], ["Fe", "8c", 0.25, 0.25, 0.25], ["Sb", "24g", 0, 0.1598, 0.3342]], "relaxed_in": "r²SCAN", "starting_structure": "a calculated one from the Alexandria database"}, "values": {"filled_shells": {"Y 4d": {"electrons_per_atom": 2.1, "centre_eV": -3.12, "lower_mark_eV": null, "upper_mark_eV": -0.5}, "Fe 3d": {"electrons_per_atom": 7.1, "centre_eV": -1.84, "lower_mark_eV": -3.6, "upper_mark_eV": -0.5}, "Sb 5s": {"electrons_per_atom": 1.7, "centre_eV": -9.46, "lower_mark_eV": -11.8, "upper_mark_eV": -4.9}, "Sb 5p": {"electrons_per_atom": 3.3, "centre_eV": -3.29, "lower_mark_eV": -7.3, "upper_mark_eV": -1.0}}, "states_at_the_fermi_level_per_eV_per_atom": 0.22, "mean_states_per_eV_per_atom_in_ranges_from_the_fermi_level": {"−1.5 to 0 eV": 0.75, "−0.3 to 0 eV": 0.27, "0 to 0.3 eV": 0.21, "0 to 1.5 eV": 0.53}, "shares_at_the_fermi_level_percent": {"Fe 3d": 46, "Sb 5p": 33, "Y 4d": 10, "Sb 5s": 5, "the rest": 6}, "states_at_the_fermi_level_per_eV_per_atom_of_its_element": {"Y 4d": 0.36, "Fe 3d": 0.43, "Sb 5s": 0.016, "Sb 5p": 0.1}}, "ground_state": {"method": "r²SCAN", "program": "our DFT code", "energy_above_hull_meV_per_atom": 88, "magnetic_order": "antiferromagnetic"}, "notes_on_the_results": {"notes": ["Part of Y 4d lies far down, among the s bands, which pull its lower mark down to −9.3 eV, so that isn't given as a value.", "Within 1.5 eV of the Fermi level the density of states, per eV and atom and averaged over about 0.1 eV, is highest (1.49) at the lower end of that range. Within 1.5 eV of the Fermi level it is lowest (0.16) at +0.25 eV."]}, "run_times": {"this_property": ["Our DFT code, r²SCAN single point with density of states (34 atoms, 4×4×4 k-mesh, 7×7×7 k-mesh for the density of states, spin-polarised): 1.9 min on 16 vCPUs (Intel Xeon)."]}}